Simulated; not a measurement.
{"material": "amorphous SiO₂/largely crystalline HfO₂ with an oxide layer of 50% Dy and 50% Pa", "family": "dipole layers between amorphous silica and largely crystalline hafnia", "design": {"dopant": "Dy", "codopant": "Pa", "share": 50}, "added_cations_1e14_per_cm2": {"Dy": 3.63, "Pa": 3.63}, "method": "Learned potentials made this structure. NEP89 quenched the two films, and PET-MAD relaxed them, and then, with every mass set to 25 u, melted the middle of the stack at 5000 K, held it at 3200 K for 4.5 ps, cooled it to 1400 K in 9 ps and then to 100 K, and relaxed it. r²SCAN in our DFT code at 500 eV (PAW, Γ point, dipole correction) then relaxed it for up to 12 steps, towards 0.12 eV/Å. Atoms tagged 0 stayed where the potentials put them, and those tagged 2 moved as one body. The undoped stacks' and crystalline oxides' values were calculated beforehand in our DFT code, with the same PAW files. A threshold shift is the vacuum step of a blank, which is the same stack with a layer of HfO₂, less this stack's. The learned potential is poor for open 4f shells, so it melted Y in place of Dy, and only the DFT relaxation tells the two apart. There Dy is trivalent, with its 4f electrons held in the core, so their levels are left out of the gap.", "check_against_measurements": "This method missed its check: for six elements, differences between mean shifts were 0.32 V off, where 0.25 was allowed and predicting no change gives 0.44. That supports a large change's direction, and not its size. The other quantities are unchecked. Measured with Dy alone, in other stacks: about −0.25 V from a 1 nm cap, of which an unknown share reached the interface (Van Elshocht et al., Journal of Vacuum Science and Technology B 27, 209, 2009). No measured shift was compared for Pa.", "limits": "There is no silicon channel, gate metal or fixed charge, and the layer was put at the interface by hand. The potentials have no explicit long-range electrostatics. PET-MAD's energies favour large dipoles more than r²SCAN's do, so it probably exaggerates differences between layers. The slab's free faces can set its gap. The melt's height is fixed by an assumed volume for each oxide, which the added thickness mostly repeats.", "note": "This is one small glass. Its step scatters from glass to glass by 0.6 to 1.2 V, depending on the layer, so only the mean of many is a prediction. A state's shares are as our DFT code divides it among the atoms, and another division would give other shares.", "caution": "Some of these results are doubtful; see the notes after them.", "zero_of_the_shifts": "The blank only adds HfO₂ to HfO₂, which should shift nothing, yet its vacuum step lies 0.26 ± 0.05 V from that of the stack with no layer, for an unknown cause. So the zero of these shifts is unsure by about that much, and those from the blank were mostly more negative than the measured ones. This layer's mean shift is negative from the blank and positive from the stack with no layer, so the calculation doesn't show which way it moves a threshold.", "threshold_shift_of_all_cells_V": {"mean": -0.192, "standard_error": 0.068, "cells": 128, "mean_from_the_stack_with_no_layer": 0.073}, "r2SCAN": {"vacuum_step_hafnia_less_silica_eV": -1.867, "slab_gap_eV": 3.085, "highest_filled_state_shares": {"O": 0.94, "Si": 0.0, "Hf": 0.04, "Dy": 0.01, "Pa": 0.01}, "lowest_empty_state_shares": {"O": 0.1, "Si": 0.0, "Hf": 0.01, "Dy": 0.0, "Pa": 0.88}, "threshold_shift_V": 0.275, "largest_force_left_eV_per_angstrom": 0.612, "dopants": {"Dy": {"effective_coordination_number": 5.47, "oxygen_bond_angstrom": 2.282, "share_of_its_oxygens_on_Si": 0.33, "share_of_its_oxygens_on_Hf": 0.5}, "Pa": {"effective_coordination_number": 4.98, "oxygen_bond_angstrom": 2.15, "share_of_its_oxygens_on_Si": 0.29, "share_of_its_oxygens_on_Hf": 0.57}}, "Si_O_Si_bridges": 42, "oxygens_on_one_Si": 12, "O_O_bonds": 0}, "structure_from_the_learned_potentials": {"cell_angstrom": [10.5, 10.5, 29.0], "elements": "O O O Si O Si O Si O O O Si Si O Si O Si O O Si O O O Si Si O O O Si Si O Si O Si O Si O Si O Si O O Si O Si O O O O Si O O O O O O O O O O Si O Si O Si O O O O O Si O O O O O Hf O Hf Hf Hf Hf O O O O Hf O O Hf O O Hf O O Hf O O Hf O O O Hf O O O O Hf O Hf Hf O O O Hf O Hf O Hf O Hf O O Hf O O O O O O O O O O Hf Hf O Hf O Hf O O Hf O Dy Dy Dy O O O O O Pa O O O Dy O O Pa Pa O O O O O O Pa", "tags": "000101100101110000010110110111000110101010011011010010101100001101010001111121112211212122222212221121112121221222111212111222212112112122122112111111111111111111111111", "positions_angstrom": [[5.747, 2.725, 7.388], [1.735, 3.892, 5.42], [0.318, 4.396, 7.566], [6.446, 2.917, 8.844], [6.294, 5.914, 7.248], [4.843, 2.237, 11.231], [0.719, 2.727, 11.869], [0.259, 4.372, 5.939], [9.318, 0.576, 5.158], [8.016, 4.578, 11.927], [5.131, 6.697, 5.152], [10.396, 8.044, 11.547], [0.642, 4.881, 9.042], [2.077, 2.459, 14.136], [8.843, 1.992, 5.818], [10.344, 5.91, 5.536], [7.461, 5.685, 8.35], [9.013, 8.357, 5.798], [1.593, 8.544, 7.522], [6.062, 9.846, 10.813], [6.5, 4.325, 5.197], [5.174, 0.696, 10.859], [10.451, 7.127, 17.71], [5.953, 2.95, 5.799], [1.504, 7.902, 9.014], [6.259, 9.426, 12.381], [3.918, 0.04, 8.385], [9.818, 4.891, 9.942], [8.672, 5.582, 10.887], [4.138, 8.925, 8.762], [9.634, 3.344, 5.328], [9.035, 6.769, 6.0], [1.346, 0.962, 8.19], [1.994, 3.466, 11.202], [5.469, 2.595, 12.677], [6.416, 5.857, 5.619], [0.346, 8.392, 10.021], [2.049, 9.017, 6.039], [7.353, 1.731, 9.384], [10.226, 0.905, 8.221], [7.562, 6.288, 9.859], [4.352, 7.884, 7.491], [3.193, 3.701, 6.148], [1.393, 6.306, 8.917], [5.447, 8.7, 13.622], [0.735, 9.336, 5.182], [2.915, 8.352, 9.671], [2.28, 4.869, 11.98], [9.304, 1.963, 7.387], [8.308, 0.912, 10.384], [8.743, 6.346, 7.572], [9.842, 10.011, 7.494], [1.158, 7.908, 12.588], [4.4, 3.028, 5.235], [5.389, 8.822, 9.771], [3.531, 5.275, 6.629], [5.334, 3.184, 9.99], [3.241, 2.448, 11.325], [7.236, 1.981, 5.483], [2.794, 10.474, 6.147], [9.833, 9.723, 5.894], [7.792, 6.409, 5.044], [0.687, 2.066, 13.348], [8.281, 1.351, 11.96], [3.943, 6.858, 6.255], [9.795, 0.932, 9.772], [7.516, 4.09, 8.667], [9.519, 6.709, 11.679], [2.828, 7.73, 5.442], [3.059, 2.506, 7.27], [2.815, 0.906, 7.5], [7.581, 9.97, 10.294], [8.275, 0.516, 19.663], [3.943, 6.916, 18.881], [2.516, 2.218, 17.453], [9.607, 5.638, 19.825], [0.394, 5.689, 23.525], [2.19, 7.409, 15.175], [7.322, 2.402, 19.594], [10.154, 0.624, 20.214], [2.145, 8.353, 22.42], [7.393, 5.69, 23.525], [5.275, 9.759, 14.823], [5.432, 9.46, 17.785], [7.394, 6.942, 21.942], [5.505, 2.769, 20.222], [9.143, 8.353, 22.423], [5.74, 8.637, 20.254], [7.391, 4.218, 22.137], [5.64, 3.102, 22.427], [0.392, 9.468, 22.138], [9.142, 4.542, 23.952], [7.394, 0.437, 23.531], [7.391, 1.691, 21.95], [9.111, 8.346, 20.308], [0.393, 0.436, 23.532], [5.648, 9.79, 23.953], [2.143, 4.539, 23.955], [1.776, 0.309, 17.926], [3.547, 0.497, 19.061], [7.396, 9.47, 22.134], [6.474, 7.526, 14.026], [7.406, 5.782, 20.12], [0.551, 1.783, 18.963], [5.638, 1.734, 23.904], [7.464, 1.062, 14.797], [2.141, 6.982, 23.893], [0.439, 3.978, 19.571], [5.643, 6.984, 23.895], [3.892, 5.689, 23.523], [6.291, 5.928, 15.176], [3.89, 4.216, 22.135], [9.141, 9.788, 23.956], [9.144, 1.732, 23.904], [0.404, 7.512, 19.632], [9.277, 2.878, 20.382], [6.138, 0.347, 16.27], [2.14, 1.729, 23.906], [9.06, 5.708, 17.585], [5.64, 4.544, 23.949], [4.352, 2.284, 18.28], [4.367, 5.428, 13.869], [2.641, 8.904, 17.575], [2.141, 3.099, 22.43], [0.393, 6.941, 21.94], [3.893, 6.942, 21.94], [2.145, 9.787, 23.95], [0.421, 9.72, 19.062], [9.145, 6.982, 23.897], [4.027, 4.3, 18.318], [6.382, 1.548, 18.063], [0.393, 1.689, 21.948], [9.677, 9.007, 14.788], [8.125, 5.836, 15.903], [9.141, 3.101, 22.429], [3.662, 5.162, 20.053], [3.89, 1.69, 21.948], [5.646, 8.353, 22.421], [7.839, 9.805, 16.994], [3.895, 0.436, 23.531], [3.898, 9.469, 22.137], [10.418, 4.168, 17.608], [3.908, 8.945, 19.232], [0.393, 4.216, 22.138], [7.708, 3.092, 13.389], [1.26, 9.417, 14.742], [1.011, 2.907, 16.092], [2.184, 8.361, 20.336], [4.851, 6.456, 16.399], [0.975, 0.528, 16.141], [1.679, 5.757, 19.336], [9.942, 2.676, 14.238], [2.897, 6.364, 17.05], [7.509, 6.916, 18.491], [9.412, 9.224, 12.01], [0.462, 0.452, 13.329], [4.26, 3.206, 14.484], [1.68, 3.809, 9.665], [4.758, 1.866, 16.221], [8.672, 10.256, 13.627], [7.321, 9.117, 18.805], [6.34, 3.984, 14.822], [4.013, 8.191, 13.076], [2.248, 3.519, 20.369], [7.64, 4.243, 18.775], [5.584, 5.438, 20.494], [2.442, 4.719, 15.823], [2.731, 6.479, 13.298]]}, "structure_after_r2SCAN": {"cell_angstrom": [10.5, 10.5, 29.0], "elements": "O O O Si O Si O Si O O O Si Si O Si O Si O O Si O O O Si Si O O O Si Si O Si O Si O Si O Si O Si O O Si O Si O O O O Si O O O O O O O O O O Si O Si O Si O O O O O Si O O O O O Hf O Hf Hf Hf Hf O O O O Hf O O Hf O O Hf O O Hf O O Hf O O O Hf O O O O Hf O Hf Hf O O O Hf O Hf O Hf O Hf O O Hf O O O O O O O O O O Hf Hf O Hf O Hf O O Hf O Dy Dy Dy O O O O O Pa O O O Dy O O Pa Pa O O O O O O Pa", "tags": "000101100101110000010110110111000110101010011011010010101100001101010001111121112211212122222212221121112121221222111212111222212112112122122112111111111111111111111111", "positions_angstrom": [[5.747, 2.725, 7.388], [1.735, 3.892, 5.42], [0.318, 4.396, 7.566], [6.433, 2.936, 8.839], [6.294, 5.914, 7.248], [4.844, 2.339, 11.218], [0.742, 2.492, 11.972], [0.259, 4.372, 5.939], [9.318, 0.576, 5.158], [7.984, 4.677, 11.894], [5.131, 6.697, 5.152], [10.357, 8.097, 11.456], [0.623, 4.906, 9.06], [1.966, 2.574, 14.305], [8.843, 1.992, 5.818], [10.344, 5.91, 5.536], [7.461, 5.685, 8.35], [9.013, 8.357, 5.798], [1.593, 8.544, 7.522], [5.988, 9.951, 10.809], [6.5, 4.325, 5.197], [5.087, 0.795, 10.793], [10.293, 8.108, 17.598], [5.953, 2.95, 5.799], [1.516, 7.879, 8.993], [6.108, 9.611, 12.398], [3.918, 0.04, 8.385], [9.794, 5.092, 9.942], [8.587, 5.712, 10.866], [4.131, 8.931, 8.754], [9.634, 3.344, 5.328], [9.035, 6.769, 6.0], [1.346, 0.962, 8.19], [1.884, 3.499, 11.396], [5.545, 2.657, 12.634], [6.416, 5.857, 5.619], [0.28, 8.354, 9.909], [2.049, 9.017, 6.039], [7.312, 1.731, 9.394], [10.226, 0.905, 8.221], [7.452, 6.331, 9.827], [4.352, 7.884, 7.491], [3.193, 3.701, 6.148], [1.462, 6.28, 8.899], [5.345, 8.925, 13.69], [0.735, 9.336, 5.182], [2.907, 8.364, 9.662], [2.059, 4.843, 12.308], [9.304, 1.963, 7.387], [8.304, 0.97, 10.408], [8.743, 6.346, 7.572], [9.842, 10.011, 7.494], [1.152, 7.692, 12.356], [4.4, 3.028, 5.235], [5.382, 8.887, 9.773], [3.531, 5.275, 6.629], [5.306, 3.258, 9.957], [3.285, 2.662, 11.521], [7.236, 1.981, 5.483], [2.794, 10.474, 6.147], [9.833, 9.723, 5.894], [7.792, 6.409, 5.044], [0.562, 2.142, 13.568], [8.308, 1.455, 11.969], [3.943, 6.858, 6.255], [9.775, 0.948, 9.764], [7.516, 4.09, 8.667], [9.244, 6.957, 11.652], [2.828, 7.73, 5.442], [3.059, 2.506, 7.27], [2.815, 0.906, 7.5], [7.561, 10.026, 10.431], [8.144, 1.382, 19.657], [3.793, 7.64, 18.672], [2.448, 2.968, 17.339], [9.511, 6.518, 19.734], [0.257, 6.563, 23.495], [2.012, 7.866, 15.341], [7.187, 3.245, 19.489], [10.004, 1.566, 20.222], [2.008, 9.227, 22.39], [7.256, 6.564, 23.495], [5.32, 10.045, 14.851], [5.34, 10.152, 17.738], [7.257, 7.816, 21.912], [5.379, 3.602, 20.118], [9.006, 9.227, 22.393], [5.54, 9.423, 20.226], [7.254, 5.092, 22.107], [5.503, 3.976, 22.397], [0.255, 10.342, 22.108], [9.004, 5.416, 23.922], [7.257, 1.311, 23.501], [7.254, 2.565, 21.92], [8.974, 9.16, 20.285], [0.256, 1.31, 23.502], [5.511, 10.664, 23.923], [2.006, 5.414, 23.925], [1.654, 1.209, 18.028], [3.534, 1.272, 19.018], [7.259, 10.345, 22.104], [6.431, 7.779, 14.022], [7.301, 6.623, 20.084], [0.457, 2.714, 18.991], [5.501, 2.608, 23.874], [7.498, 1.239, 14.673], [2.004, 7.856, 23.863], [0.312, 4.852, 19.52], [5.506, 7.859, 23.865], [3.755, 6.563, 23.493], [6.145, 6.115, 15.051], [3.752, 5.09, 22.105], [9.004, 10.662, 23.926], [9.008, 2.606, 23.874], [0.3, 8.377, 19.576], [9.131, 3.758, 20.346], [6.083, 0.857, 16.162], [2.003, 2.604, 23.876], [8.924, 6.55, 17.52], [5.503, 5.418, 23.919], [4.292, 2.957, 18.152], [4.362, 5.616, 13.714], [2.338, 9.807, 17.534], [2.004, 3.973, 22.4], [0.256, 7.815, 21.91], [3.756, 7.816, 21.91], [2.008, 10.661, 23.92], [0.303, 10.612, 19.194], [9.008, 7.857, 23.867], [3.783, 5.025, 18.287], [6.318, 2.341, 17.951], [0.256, 2.563, 21.918], [9.213, 9.069, 14.94], [7.938, 6.22, 15.925], [9.004, 3.975, 22.399], [3.548, 5.99, 20.038], [3.753, 2.564, 21.918], [5.509, 9.227, 22.391], [7.79, 10.555, 17.15], [3.758, 1.311, 23.501], [3.76, 10.343, 22.107], [10.416, 5.09, 17.527], [3.759, 9.642, 19.045], [0.256, 5.09, 22.108], [7.725, 3.219, 13.394], [0.633, 9.662, 15.731], [0.794, 3.529, 16.021], [2.094, 9.15, 20.284], [4.652, 6.688, 16.205], [0.561, 1.256, 16.438], [1.559, 6.606, 19.24], [9.921, 3.16, 14.234], [2.756, 6.693, 16.993], [7.428, 7.765, 18.464], [9.669, 9.433, 12.006], [0.105, 0.591, 13.886], [4.138, 3.402, 14.204], [1.572, 3.85, 9.85], [4.657, 2.296, 16.105], [8.487, 10.219, 13.509], [7.198, 9.952, 18.922], [6.281, 4.173, 14.736], [3.918, 8.347, 13.235], [2.102, 4.415, 20.363], [7.555, 5.107, 18.729], [5.462, 6.282, 20.412], [2.238, 5.248, 15.486], [2.621, 6.652, 13.44]]}, "notes_on_the_results": {"known_limit": "Where our DFT code holds a lanthanide's 4f shell in the core, it uses pslibrary's PAW files with an added f projector. That projector was set by agreement with VASP, so a repeat in VASP isn't wholly independent. "}, "run_times": ["melt and quench of 2 cells with the learned potential PET-MAD, 64 runs (168 atoms): 2,068 to 5,717 s each on 4 vCPUs (AMD EPYC, Intel Xeon).", "r²SCAN relaxation in our DFT code, 128 runs (168 atoms): 324 to 1,745 s each on 16 vCPUs (AMD EPYC, Intel Xeon).", "HSE06 single point in our DFT code, 4 runs (168 atoms): 558 to 1,203 s each on 16 vCPUs (AMD EPYC, Intel Xeon)."]}